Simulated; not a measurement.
{"formula": "WMnCo2", "space_group": "Fm-3m", "property": "magnetic ground state among collinear orders", "method": {"name": "r²SCAN", "program": "dft", "known_error": "On metals of V to Ni other than oxides and halides in our tests, it told rightly whether a magnet has a net moment or is an antiferromagnet in 82 of 96, made strong magnets' net moments 14% too large on average, and gave moments to 13 of 22 that have no magnetic order. Its competing phases and elements may have used any of our builds. Put on one zero, their energies agreed within 0.13 meV per atom in nine of ten, but about one magnetic run in fifty ended in another state."}, "notes": ["The moments are spins alone, and a site's is that within a sphere whose radius is about 0.4 of its atom's shortest bond.", "The values with spin–orbit coupling rest on a further run, with no atom moved and the spins started along c. All the others leave it out.", "The polarisation is averaged over about 0.1 eV.", "Moments that are too large can reverse the polarisation's sign, as they do in iron.", "r²SCAN puts the magnetic metals Cr, Fe and Co too low in energy beside many of their compounds, so one that has been made can seem unstable, most of all where that element is among its competing phases.", "In our tests r²SCAN made most magnetic metals' net moments too large, a few by over half. A weak moment can be several times too large, and even a large one may not be real."], "caution": "Some of these results are doubtful; see the notes after them.", "structure": {"cell": {"a": 5.874}, "sites": [["W", "4a", 0, 0, 0], ["Mn", "4b", 0.5, 0.5, 0.5], ["Co", "8c", 0.25, 0.25, 0.25]], "relaxed_in": "r²SCAN", "starting_structure": "a calculated one from the Alexandria database"}, "values": {"magnetic_order": "ferromagnetic", "kind_of_order_is_decided_in_this_method": true, "net_moment_μB_per_formula_unit": 6.69, "magnetisation_T": 1.54, "site_moments_μB": {"W": 0.04, "Mn": 3.52, "Co": 1.6}, "spin_polarisation_at_fermi_level_percent": 34, "with_spin_orbit": {"sizes_of_spin_moments_μB": {"Mn": 3.52, "Co": 1.6}, "net_spin_moment_μB_per_formula_unit": 6.67}, "without_it_on_the_same_k_points": {"sizes_of_spin_moments_μB": {"Mn": 3.52, "Co": 1.6}, "net_spin_moment_μB_per_formula_unit": 6.69}, "list_of_orders": [{"order": "parallel spins", "energy_meV_per_magnetic_atom": 0}, {"order": "spins opposed in 1/4 of the Co–Mn pairs at 2.54 Å and 1/3 of the Co–Co pairs at 2.94 Å", "energy_meV_per_magnetic_atom": 119}, {"order": "spins opposed in 1/4 of the Co–Mn pairs at 2.54 Å and half of the Co–Co pairs at 2.94 Å", "energy_meV_per_magnetic_atom": 127}]}, "ground_state": {"method": "r²SCAN", "program": "dft", "energy_above_hull_meV_per_atom": 42}, "notes_on_the_results": {"notes": ["By their coarse meshes of k-points, the list's energies can be several meV off.", "The crystal's relaxation moved far from the starting structure.", "The crystal's relaxation began in space group I4/mmm with 4 atoms in the primitive cell, and ended within 0.03 Å of the higher symmetry of space group Fm-3m.", "This is the lowest state found from 13 collinear starts. The list's distances and energies, per Mn or Co atom, are from rougher runs with fewer k-points, on the structure relaxed from parallel spins. With the two compared states relaxed and with the full k-points, the best other state of short period (spins opposed in 1/4 of the Co–Mn pairs at 2.54 Å and half of Co–Co at 2.94 Å) lies 123 meV per Mn or Co atom higher. An order that turns over less often, as with two layers up and two down, or unevenly, as with one spin in four, lies closer to parallel spins, at +109 meV per Mn or Co atom with the full k-points, but isn't counted as the best other state. The list leaves out further states, from +248 up."]}}